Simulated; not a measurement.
{"formula": "SrIn3Al", "space_group": "I4mm", "property": "optical response and colour of a metal", "method": {"name": "r²SCAN", "program": "dft", "known_error": "In our tests on 21 metals, its reflectance near 633 nm missed the measured one by 4 percentage points in the median, but by 19 to 28 in copper, TiN and AuAl₂, and in an earlier test by 38 in VN."}, "notes": ["The spectrum is that of independent particles, without local fields or spin–orbit coupling. The free electrons' damping isn't calculated, but taken as 0.1 eV. The transitions between bands are smeared by 0.1 eV, and their lifetimes, which would smooth peaks and dips, are left out.", "A reflectance is a flat surface's at normal incidence, and the colour is that of its mirror reflection in daylight. They and ε are means over polarisations. The film is free-standing and has that mean ε, and the sunlight is AM1.5G. The sphere is far smaller than the wavelength, and a value for a range is a mean over photon energy.", "The lowest plasmon is taken as the first energy at which ε₁ rises through zero with an ε₂ under 2, or under 5 if that zero is sharp. The strongest peak of energy loss can lie far higher. Over 8 eV ε₁ often grazes zero, so the plasmon can be many eV wide, and another zero could have counted. Its energy hasn't been tested against measurement."], "structure": {"cell": {"a": 4.814, "c": 11.73}, "sites": [["Sr", "2a", 0, 0, 0], ["In", "2a", 0, 0, 0.3924], ["In", "4b", 0, 0.5, 0.2452], ["Al", "2a", 0, 0, 0.6194]], "relaxed_in": "r²SCAN", "starting_structure": "a calculated one from the Alexandria database"}, "values": {"unscreened_plasma_energy_of_free_electrons_eV": 4.3, "least_unscreened_plasma_energy_over_polarisations_eV": 2.59, "polarisation_of_plasmon_and_onset": "across c", "lowest_plasmon_eV": 11.25, "interband_onset_eV": null, "reflectance_percent": {"450 nm": 71, "550 nm": 59, "633 nm": 59, "650 nm": 59}, "permittivity_at_633_nm": {"ε1": 1.5, "ε2": 29}, "interband_ε2": {"0.5 eV": 50, "0.75 eV": 20, "1 eV": 16, "1.25 eV": 24, "1.5 eV": 32, "2 eV": 28, "3 eV": 16, "5 eV": 3.6}, "colour_CIELAB": {"L*": 82, "a*": 2, "b*": -8, "C*": 8}, "sunlight_absorbed_by_an_opaque_piece_percent": 37, "daylight_through_a_10_nm_film_percent": 14, "width_of_hyperbolic_range_eV": 0.33, "absorption_of_a_small_sphere_in_water_um2_per_um3": {"400 to 700 nm": 9.5, "700 to 1350 nm": 4.6}, "mean_interband_ε2_from_800_to_2500_nm": 24}, "ground_state": {"method": "r²SCAN", "program": "dft", "energy_above_hull_meV_per_atom": 24, "magnetic_order": "none"}, "notes_on_the_results": {"notes": ["The free electrons' plasma energy is 4.30 eV (4.9 across c and 2.6 along c). The plasmon is given for light polarised across c, where the crystal conducts best. That polarisation's ε₁ first rises through zero at 1.31 eV, but with an ε₂ of 22 that is too damped to count as a plasmon. The lowest zero that is sharp, or has little loss, is the plasmon at 11.25 eV.", "Up to 8 eV, the mean ε₂ of the transitions between bands has a local peak of 32 at 1.5 eV. For light polarised across c, the ε₂ of the transitions between bands is already over 1 at 0.3 eV, the lowest energy that is looked at, so no onset is given. A clear window, in which it stays under 1 just above the plasmon, is looked for only where the plasmon lies under 5 eV.", "At 633 nm, by axis, ε is −0.94 + 26i across c and 6.4 + 34i along c.", "The absorption of a small sphere of it in water has no strong, clear peak between 0.5 and 5 eV, but rises to 117 μm² per μm³ by 5 eV. The sphere's plasmon needs ε₁ near −3.5 and a small ε₂.", "From 0.66 eV to 0.99 eV the crystal is hyperbolic: ε₁ is negative for one polarisation and positive for another, and in both larger in size than ε₂. The loss matters least at 0.82 eV, where ε is −42 + 25i across c and 21 + 13i along c. Its lower end is set by the positive ε₁, and just beyond it ε is 15 + 15i along c. Its upper end is set by the negative ε₁, and just beyond it ε is −20 + 20i across c."]}, "run_times": {"this_property": ["r²SCAN single point with independent-particle optics (5 atoms, 512 k-points, 70 bands, k·p interpolation between the k-points): 48 s on 4 vCPUs (AMD EPYC)."]}}